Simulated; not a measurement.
{"formula": "MnTe", "space_group": "P6_3/mmc", "property": "electric field gradients and quadrupole couplings", "method": {"name": "r²SCAN", "program": "dft", "known_error": "In our tests on 74 crystals, none a known magnet or with a U, 83 quadrupole couplings lay typically 10% from the measured ones, but small ones can be far off, and in four salts with nearly degenerate d orbitals Fe's Mössbauer splittings were mostly 1.6 to 3 times too large."}, "notes": ["The gradients are for atoms at rest. Vzz is the tensor's principal value of largest size. A coupling is the size of eQVzz/h, for the isotope's tabulated quadrupole moment Q (Stone, IAEA, INDC(NDS)-0833, 2021).", "Spin–orbit coupling is left out, which can move the gradients at and beside Te. In our tests it moved some heavy elements' by next to nothing, and Bi's in Bi₂Se₃ by over half.", "The gradients are those of the magnetic state, whose order, uneven filling of the orbitals or slight distortion can give a site a gradient or an asymmetry that the structure's symmetry forbids. Where it makes a site's atoms differ, the largest is given. An NQR line leaves out the hyperfine field of that order, which would split it.", "The remaining notes are on the crystal's structure and ground state.", "A real form can lie above another if it is made at high pressure or temperature. DFT can also misrank two forms, as r²SCAN puts rutile above anatase, and hcp Co above bcc.", "With spin–orbit coupling a gap in r²SCAN is usually too narrow, so it needn't be nearer the real one than the gap without.", "r²SCAN can choose the wrong magnetic order, or give one to a crystal that really has none."], "caution": "The crystal's structure or ground state is in some doubt; see the notes after the results.", "values": {"sites": {"Mn": {"Vzz_1e21_V_per_m2": -0.39, "asymmetry": 0.0, "Vzz_axis": "along c", "isotope": "55Mn", "quadrupole_coupling_size_MHz": 3.09, "highest_NQR_line_MHz": 0.927}, "Te": {"Vzz_1e21_V_per_m2": -4.17, "asymmetry": 0.0}}}, "structure": {"cell": {"a": 4.133, "c": 6.616}, "sites": [["Mn", "2a", 0, 0, 0], ["Te", "2c", "1/3", "2/3", 0.25]], "relaxed_in": "r²SCAN", "starting_structure": "a calculated one from the Materials Project"}, "ground_state": {"method": "r²SCAN", "program": "dft", "energy_above_hull_meV_per_atom": 48, "magnetic_order": "antiferromagnetic"}, "notes_on_the_results": {"notes": ["Among the atoms of Mn, Vzz lies along 2 different directions.", "By Löwdin's projections, Mn's d orbitals hold 5.44 electrons, and dxy + dx²−y² − (dxz + dyz)/2 − dz² is −0.01, with z along the axis of Vzz. These counts move charge from anions to cations, so they compare only between sites with like neighbours, and to about 0.03 electron. A positive imbalance makes Vzz more positive, but uneven p orbitals, which aren't counted, often outweigh it.", "The remaining notes are on the crystal's structure and ground state.", "The crystal's relaxation began in space group Pnma with 8 atoms in the primitive cell, and ended within 0.03 Å of the higher symmetry of space group P6_3/mmc.", "The crystal lies 48 meV per atom above another structure of this formula, one from our own calculations in space group P4/nmm.", "Without a U, the gap in r²SCAN of a compound with moments on an open d shell can be several times too narrow."]}, "run_times": {"this_property": ["r²SCAN single point with electric field gradients (8 atoms, 192 k-points, spin-polarised): 10 s on 16 vCPUs (AMD EPYC).", "r²SCAN single point (8 atoms, 192 k-points, spin-polarised): 26 s on 16 vCPUs (Intel Xeon).", "Together these used 9.6 vCPU-minutes."]}}